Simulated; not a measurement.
{"formula": "Mg2RhAu4", "space_group": "I4/mmm", "property": "Mössbauer parameters", "of": {"nucleus": "197Au"}, "method": {"name": "r²SCAN", "program": "dft", "known_error": "Those of linear gold(I) were 11 to 38% too small, and those of square-planar gold(III) up to 1.9 mm/s off, most of all where the measured one is near zero."}, "notes": ["Spin–orbit coupling is left out, which can move the gradients at and beside Au. In our tests it moved some heavy elements' by next to nothing, and Bi's in Bi₂Se₃ by over half.", "The line was fitted to shifts from −1.47 to +2.45 mm/s, so one outside that range may be further off."], "structure": {"cell": {"a": 5.544, "c": 8.207}, "sites": [["Mg", "4c", 0, 0.5, 0], ["Rh", "2a", 0, 0, 0], ["Au", "8f", 0.25, 0.25, 0.25]], "relaxed_in": "r²SCAN", "starting_structure": "a calculated one from the Alexandria database"}, "values": {"sites": {"Au": {"isomer_shift_mm_per_s": null, "quadrupole_splitting_mm_per_s": -3.0, "Vzz_1e21_V_per_m2": -25.9, "asymmetry": 0.76, "Vzz_axis": "at 54° to its shortest bond (to Au)"}}}, "ground_state": {"method": "r²SCAN", "program": "dft", "energy_above_hull_meV_per_atom": 31, "magnetic_order": "none"}, "notes_on_the_results": {"notes": ["The parameters are for atoms at rest. Velocities are for the γ ray of 77.3 keV. The splitting has the sign of eQVzz, for the ground level's tabulated quadrupole moment Q of +547 mb (Stone, IAEA, INDC(NDS)-0833, 2021).", "At Au the isomer shift comes out as +2.66 mm/s.", "By Löwdin's projections in the DFT code, Au's d orbitals hold 9.77 electrons, and dxy + dx²−y² − (dxz + dyz)/2 − dz² is +0.04, with z along the axis of Vzz. These counts move charge from anions to cations, so they compare only between sites with like neighbours, and to about 0.03 electron. A positive imbalance makes Vzz more positive, but uneven p orbitals, which aren't counted, often outweigh it.", "The isomer shift is against a source in Pt, from the density at the nucleus by a straight line that is fitted to the measured shifts of 12 sites. It misses those by nearly a fifth of their range, so the shift isn't given as a value."]}, "run_times": {"this_property": ["r²SCAN single point with electric field gradients (7 atoms, 15×15×15 k-mesh): 94 s on 4 vCPUs (Intel Xeon).", "r²SCAN single point with electric field gradients on a coarser k-mesh as a check (7 atoms, 1,600 k-points): 16 s on 4 vCPUs (AMD EPYC).", "r²SCAN single point (7 atoms, 9×9×9 k-mesh): 16 s on 4 vCPUs (AMD EPYC).", "Together these used 8.4 vCPU-minutes."]}}